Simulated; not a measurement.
{"step": "cyclo[CH2CH2CH2CH2CHCH]* → cyclo[CH2CH2CH2CHCHCH]* + H*", "face": "γ-TiAl(110)", "about": "Part of a network of reactions for the thermal atomic layer deposition of TiAl on itself. The slab was cut from the crystal at rev-vdW-DF2's lattice (a = 2.808, c = 4.064 Å), and is 8.4 Å thick, with its lowest 57% of atoms held and Al outermost. Its indices are those of the usual four-atom cell, whose a is √2 times that one. In rev-vdW-DF2 it had the lowest surface energy, by only 1 to 3%, of 8 endings of 5 low-index faces that aren't polar, each in its smallest cell, at chemical potentials midway between those of the film's equilibria with its two neighbouring solids. In rev-vdW-DF2's tests of this slab with Cl, CO and an adatom, a finer k-mesh than the energies' moved an energy of adsorption by up to 0.02 eV (1.3%), a wider cell (where the site was the same) by 0.02 eV (1.4%), and more held layers by 0.09 eV (6.0%), where the percentages are of those energies' mean size. The film is taken to be this form of the crystal, though it may grow in another, or be amorphous. The clean slab has no moment in rev-vdW-DF2, but r²SCAN+rVV10 has a magnetic state that is 5 meV an atom lower, which isn't used.", "method": "Plane-wave PAW DFT in our DFT code. rev-vdW-DF2 made the structures and vibrations, from starts that learned potentials proposed, and r²SCAN+rVV10, optB88-vdW and RPBE are single points on those structures. optB88-vdW is close kin to rev-vdW-DF2, so their agreement shows little, and RPBE has no dispersion, so it binds large fragments too weakly. A star marks what is adsorbed. Each fragment is alone in its cell on a clean face, where a film that grows is crowded and rough. Energies are electronic, with no zero-point energy unless they say so. The slab is Al48Ti36, with its lowest 48 atoms held, in a cell of 1.37 nm² by 27.5 Å, with a dipole correction. Its k-mesh is 2×2 shifted for structures and 3×3 for energies, which are extrapolated from a Gaussian smearing of 0.2 eV. Each energy had a search for lower electronic states. rev-vdW-DF2's also tested for a magnet, and the other methods have spin only where it found one. Wavenumbers are with the slab held still, so by the reduced mass the stretch of a bond to one of its atoms is too low, by up to about half where that atom is much the lighter. Reactants and products are each at their lowest found, and apart, from runs that aren't among those timed here. Free molecules and solids were relaxed in rev-vdW-DF2 too, in cells and meshes of their own, and each method has one cutoff for them and the slab. Atoms count as bonded within 1.22 times the sum of their covalent radii plus 0.1 Å, and hollows of different stacking aren't told apart.", "search": "The learned potential PET-MAD began 18 scans and 40 guesses with the bonds half made, and refined the lowest, which it also tried at 24 other places. Another learned potential climbed from 32 copies of the lowest tops. DFT tried 4 of the lowest paths, and a lower one may exist. Moves between sites and conformers are taken to be faster than the step. One calculator jumped between all these structures, which is the likely cause of any warning on its trajectory's energy.", "known_errors": ["Against 15 barriers of small molecules on Ru, Rh, Ir and NiAl, derived from measurements (three are those of functionals that match molecular beams, one of them RPBE), the mean absolute error was 0.41 eV (46% of the mean size) in rev-vdW-DF2, 0.50 (55%) in r²SCAN+rVV10, 0.35 (39%) in optB88-vdW and 0.16 (18%) in RPBE. On average rev-vdW-DF2 put the 7 from the gas 0.56 eV (77%) too low, the 5 splittings on the surface 0.29 eV (31%) too low and the 3 recombinations 0.28 eV (22%) too high. In rev-vdW-DF2, 29 differences between them of over 0.2 eV (0.87 on average) were 58% off, and 86% had the right sign. So rev-vdW-DF2 missed our pass mark (0.2 eV and 25%, with differences under 50% off and 85% right in sign). RPBE met it. Trends between faces are barely tested. No measured case had a halogen, a precursor or a large ligand, or was on Mo or a silicide.", "A random 162 steps were searched again on PET-MAD alone, about three times as hard and from another seed. In rev-vdW-DF2 its top was over 0.1 eV lower (about 14% of a typical barrier) in 24, and that much higher in 11. Only 10 of the lower ones were converged saddles that lead to the products, and those were at most 0.5 eV lower.", "As a test of the program alone, VASP made r²SCAN+rVV10 single points on the same structures for 1099 steps of smaller fragments without spin. Its barriers differed from our DFT code's by a mean 0.004 eV (0.6% of their mean size), and by at most 0.03."], "outcome": "The top is a saddle that was converged on DFT's forces, with a negative curvature along its mode. DFT relaxations from its two sides gave the structures before and after it. Those could stop at 0.05 eV/Å, so either may be a shelf and no true minimum.", "top_above_the_reactants_eV": {"rev-vdW-DF2": 1.18, "r²SCAN+rVV10": 1.26, "optB88-vdW": 1.23, "RPBE": 1.46, "range": "0.28 eV, 22% of their mean size (0.08 eV without RPBE)"}, "top_above_the_free_molecule_eV": {"rev-vdW-DF2": 0.6, "r²SCAN+rVV10": 0.67, "optB88-vdW": 0.58, "RPBE": 1.59, "range": "1.01 eV, 117% of their mean size (0.09 eV without RPBE)", "signs": "agree"}, "reaction_energy_eV": {"rev-vdW-DF2": -0.16, "r²SCAN+rVV10": -0.16, "optB88-vdW": -0.14, "RPBE": 0.18, "range": "0.34 eV, 212% of their mean size (0.02 eV without RPBE)", "signs": "differ, but only by RPBE's"}, "rates": {"about": "By transition-state theory, at kT/h over the highest in free energy of the top and the two sides, with no tunnelling, diffusion or count of equivalent paths. Where two fragments meet, a constant is per site, and is to be multiplied by both coverages. The adsorbate's atoms vibrate harmonically on a rigid slab, with imaginary modes and those under 50 cm⁻¹ raised to that, which understates the entropy of what is loosely bound.", "°C": [200, 300, 400], "forward": {"rev-vdW-DF2_zero_point_change_to_the_top_eV": -0.21, "rev-vdW-DF2_prefactor_over_the_top_at_300_°C_per_s": "1.1e+12", "log10_rate_constant_per_s": {"rev-vdW-DF2": [1.7, 3.5, 4.9], "r²SCAN+rVV10": [0.8, 2.8, 4.2], "optB88-vdW": [1.1, 3.1, 4.5], "RPBE": [-1.4, 1.0, 2.7], "range": [3.1, 2.5, 2.2], "range_without_RPBE": [0.9, 0.7, 0.7]}}, "backward": {"rev-vdW-DF2_zero_point_change_to_the_top_eV": -0.08, "rev-vdW-DF2_prefactor_over_the_top_at_300_°C_per_s": "2.3e+13", "log10_rate_constant_per_s": {"rev-vdW-DF2": [-0.2, 2.3, 4.0], "r²SCAN+rVV10": [-1.0, 1.6, 3.4], "optB88-vdW": [-0.5, 2.0, 3.8], "RPBE": [0.4, 2.7, 4.4], "range": [1.4, 1.1, 1.0], "range_without_RPBE": [0.8, 0.7, 0.6]}}, "from_the_gas": {"about": "Of an ideal gas that is trapped at every collision, and then either leaves or takes this step, on 15 sites a nm².", "collisions_per_site_and_s_at_10_Pa": [8900.0, 8100.0, 7500.0], "log10_chance_per_collision": {"rev-vdW-DF2": [-8.7, -7.8, -7.1], "r²SCAN+rVV10": [-9.5, -8.4, -7.6], "optB88-vdW": [-8.6, -7.6, -6.9], "RPBE": [-19.3, -16.5, -14.5], "range": [10.7, 8.9, 7.6], "range_without_RPBE": [0.9, 0.8, 0.7]}}}, "in_rev-vdW-DF2": {"apart": {"cyclo[CH2CH2CH2CH2CHCH]*": "no bond to the slab", "cyclo[CH2CH2CH2CHCHCH]*": "C to 1 Al (×2)", "H*": "H to 1 Al and 2 Ti"}, "along_the_path": {"before": {"eV_against_the_top_on_the_structures_mesh": -1.17, "parting_C14–H15_Å": 1.11, "bonded": "no bond to the slab"}, "top": {"eV_against_the_top_on_the_structures_mesh": 0.0, "parting_C14–H15_Å": 1.65, "bonded": "C to 1 Al; H to 1 Al"}, "after": {"eV_against_the_top_on_the_structures_mesh": -0.68, "parting_C14–H15_Å": 3.32, "bonded": "C to 1 Al; H to 2 Al and 1 Ti"}}, "at_the_top": {"bonds_to_the_slab_Å": {"C3–Al(s)": [2.24], "H15–Al(s)": [1.93]}, "own_bonds_Å": {"C1–C3": 1.41, "C3–C5": 1.53, "C5–C8": 1.53, "C8–C11": 1.53, "C1–C14": 1.4, "C11–C14": 1.51}, "bader_charge_e": -0.88, "bader_charges_e": {"C1": -0.06, "C3": -0.41, "C5": 0.04, "C8": 0.06, "C11": 0.03, "C14": -0.07}, "work_function_eV": {"clean": 4.29, "with_it": 3.96}, "largest_move_of_a_slab_atom_Å": 0.24, "wavenumbers_cm-1": "1050i 52 61 76 109 136 191 278 318 423 481 501 614 700 783 801 819 847 890 907 937 979 1013 1035 1043 1103 1114 1152 1188 1235 1292 1301 1309 1336 1396 1411 1432 1438 1484 2719 2892 2928 2955 2959 2977 3011 3046 3059", "structure_Å": "C1 0.00 0.00 2.53; H2 -0.77 0.77 2.38; C3 1.36 0.38 2.44; H4 1.58 1.44 2.60; C5 2.41 -0.61 2.96; H6 2.97 -1.09 2.14; H7 3.16 -0.05 3.54; C8 1.76 -1.69 3.83; H9 2.51 -2.45 4.11; H10 1.38 -1.24 4.76; C11 0.59 -2.36 3.10; H12 1.01 -3.01 2.29; H13 0.06 -3.07 3.76; C14 -0.38 -1.34 2.55; H15 -0.24 -1.59 0.92; H16 -1.45 -1.58 2.61; Al(s) 1.24 0.47 0.20; Al(s) 1.19 -2.47 -0.03"}}, "notes": ["In RPBE the reactant lies above the free molecule at this structure, so that method's rates here mean little.", "No barrier was sought between the gas and its adsorbed state."], "run_times": ["a search for a fragment's poses with the learned potential PET-MAD (100 atoms): 1,567 s on 16 vCPUs (Intel Xeon).", "a search for a step's saddles with the learned potential PET-MAD (100 atoms): 1,248 s on 16 vCPUs (AMD EPYC).", "rev-vdW-DF2 search for a saddle and its ends in our DFT code, with the learned potential PET-MAD choosing the steps, 2 runs (100 atoms): 804 to 2,123 s each on 16 vCPUs (AMD EPYC, Intel Xeon).", "rev-vdW-DF2 relaxation of a slab in our DFT code (84 atoms): 24 s on 16 vCPUs (AMD EPYC).", "rev-vdW-DF2 single point on a slab in our DFT code, with a search for lower electronic states, 3 runs (84 to 100 atoms): 22 to 345 s each on 16 vCPUs (AMD EPYC).", "r²SCAN+rVV10 single point on a slab in our DFT code, with a search for lower electronic states, 2 runs (84 to 100 atoms): 122 to 200 s each on 16 vCPUs (AMD EPYC).", "optB88-vdW single point on a slab in our DFT code, with a search for lower electronic states, 2 runs (84 to 100 atoms): 37 to 55 s each on 16 vCPUs (AMD EPYC).", "RPBE single point on a slab in our DFT code, with a search for lower electronic states, 2 runs (84 to 100 atoms): 27 to 58 s each on 16 vCPUs (AMD EPYC).", "searches for saddles and their ends with a learned potential, and not DFT (100 atoms): 17 s on one shared H100.", "rev-vdW-DF2 force constants of an adsorbate by finite differences in our DFT code, 3 runs (100 atoms): 471 to 1,182 s each on 16 vCPUs (AMD EPYC, Intel Xeon)."]}